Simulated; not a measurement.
{"formula": "Zr4MnNi", "space_group": "I422", "property": "magnetic ordering temperature, exchange couplings and magnons", "method": {"name": "r²SCAN linear response, with a classical Monte Carlo", "program": "The DFT code and UppASD 6.0.2"}, "notes": ["The spins are turned slightly, with all the electrons free to relax, and the energy is mapped on E = −Σ J e·e over pairs of unit vectors, so a positive J favours parallel spins.", "The model leaves out anisotropy, which can hold a collinear order against a small gain.", "The Curie–Weiss temperature is much rougher than an ordering temperature, and can have the wrong sign where couplings compete.", "A coupling's neighbours are the number of such pairs that an atom of its first site has, on average.", "The remaining notes are on the crystal's structure and ground state.", "r²SCAN can give a metal moments that are too large, or that the real one lacks, and can choose the wrong order."], "caution": "Some of these results are doubtful; see the notes after them.", "structure": {"cell": {"a": 6.61, "c": 5.274}, "sites": [["Zr", "8j", 0.3371, 0.8371, 0.25], ["Mn", "2a", 0, 0, 0], ["Ni", "2b", 0, 0, 0.5]], "relaxed_in": "r²SCAN", "starting_structure": "a calculated one from the Alexandria database"}, "values": {"neel_temperature_K": null, "mean_field_temperature_K": null, "curie_weiss_temperature_K": 40, "model_keeps_the_order": false, "magnon_bandwidth_meV": null, "mean_spins_with_what_they_induce_μB": {"Mn": 2.66}, "chief_couplings": [{"pair": "Mn–Mn", "distance_Å": 5.27, "neighbours": 2, "spins": "parallel", "J_meV": 7.81}, {"pair": "Mn–Mn", "distance_Å": 5.37, "neighbours": 4, "spins": "parallel", "J_meV": 6.39}, {"pair": "Mn–Mn", "distance_Å": 5.37, "neighbours": 4, "spins": "opposed", "J_meV": -4.06}, {"pair": "Mn–Mn", "distance_Å": 6.61, "neighbours": 4, "spins": "opposed", "J_meV": -4.44}, {"pair": "Mn–Mn", "distance_Å": 8.46, "neighbours": 8, "spins": "opposed", "J_meV": 1.01}, {"pair": "Mn–Mn", "distance_Å": 10.55, "neighbours": 2, "spins": "parallel", "J_meV": -3.02}, {"pair": "Mn–Mn", "distance_Å": 10.78, "neighbours": 8, "spins": "parallel", "J_meV": 0.62}, {"pair": "Mn–Mn", "distance_Å": 10.78, "neighbours": 8, "spins": "opposed", "J_meV": -0.22}, {"pair": "Mn–Mn", "distance_Å": 14.27, "neighbours": 4, "spins": "parallel", "J_meV": -0.72}, {"pair": "Mn–Mn", "distance_Å": 14.27, "neighbours": 4, "spins": "opposed", "J_meV": -0.46}]}, "ground_state": {"method": "r²SCAN", "program": "dft", "energy_above_hull_meV_per_atom": 52, "magnetic_order": "antiferromagnetic"}, "notes_on_the_results": {"notes": ["In this calculation it is a metal. The moment on Zr (0.42 μB) counts as induced, and not as a spin. Induced moments are by Hirshfeld's partitioning.", "All of one atom's couplings add up to: Mn +68.5 meV. In such a sum each counts as positive where it favours this order. The model fades them out between 12 and 24 Å, and each sum is of the faded ones, though the chief couplings are given whole. Pairs that the crystal's symmetry relates have different couplings in this order, which no Heisenberg model on a rigid lattice would give. One cause may be that the order strains the cell, so that the pairs' lengths differ from those listed by up to 0.11 Å. The couplings are therefore averaged for all but the magnons, and then add up to: Mn +18.2 meV. In the model, parallel spins lie 3.9 meV per spin above this order, with the structure held.", "Cooled in UppASD, the model ends in a spiral or canted state, 3.9 meV per spin below this order. That gain is 30.1% of the cooled state's energy. In that state the Mn–Mn pairs at 5.27 Å that are parallel in this order have a mean cosine of +0.17, and the Mn–Mn pairs at 10.55 Å that are parallel in this order have a mean cosine of −0.94.", "In a classical Monte Carlo (UppASD) the cooled state orders at 62 K, against 98 K in mean field. Since that state isn't the collinear order that was calculated, neither of its temperatures is given as a value. Couplings from small turns may not hold so far from the calculated order, so they suggest only that turning some spins would lower it.", "The response is on a k-mesh of 500 points, with a smearing of 0.1 eV.", "A metal's distant couplings converge slowly. In our test on 142 metals of up to 16 atoms, by the force theorem, a k-mesh 1.5 times as fine, with the couplings faded out by 36 Å, changed the mean-field temperature by a median 1%. It changed those stiffnesses and magnon speeds that we would give as values by a median 3%, and one in ten by over 14%, and it reversed the order's stability against small turns in 9 of the metals.", "The remaining notes are on the crystal's structure and ground state.", "In its magnetic order, a distortion strains the crystal by up to 1.8% and shifts atoms by up to 0.03 Å, which is averaged out in the structure that is given."]}, "run_times": {"this_property": ["r²SCAN single point (12 atoms, 75 k-points, spin-polarised, light settings): 23 s on 4 vCPUs (AMD EPYC).", "r²SCAN single point with exchange couplings (12 atoms, 500 k-points, spin-polarised): 13 min on 60 vCPUs (Intel Xeon).", "UppASD, classical Heisenberg Monte Carlo temperature scan with the model's ground state and spin waves (2 spins and 496 couplings per cell, supercells of some thousands of spins): 6.7 min on 2 vCPUs (Intel Xeon).", "Together these used 13 vCPU-hours."]}}